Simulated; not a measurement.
{"material": "Hf0.5Zr0.5O2 with Y on 12.5% of the cation sites and compensating vacancies on 3.12% of the O sites, stress-free", "wanted": "its permittivity, stiffness and piezoelectric constants", "series": ["Hf0.5Zr0.5O2 with 4 X on cation sites and 2 anion vacancies, in a cell of 32 formula units, stress-free: the element X changes", "Hf0.5Zr0.5O2 with 2n Y on cation sites and n anion vacancies, in a cell of 32 formula units, stress-free: the number n changes", "Fluorite oxides with 4 Y on cation sites and 2 anion vacancies, in a cell of 32 formula units, stress-free: the host changes"], "method": "Plane-wave PAW DFT in our DFT code, at 0 K, in a neutral periodic cell of 32 formula units, Hf14Zr14Y4O62, with a smooth cutoff centred at 570 eV (510 in HSE06). Structures were searched with the learned potential PET-MAD, and relaxed on the forces of r²SCAN+rVV10. The cations are in one fixed quasi-random arrangement. Vacancies and guest anions are on the lowest sites that a search of each stress-free phase found. The search for the tetragonal phase leans against forms in which Hf and Zr lose their eighth bond, so such a form can lie lower. The cell's edges are relaxed and its angles held, but for the monoclinic one. Values in r²SCAN, PBEsol, LDA and HSE06 are each relaxed again in that functional, on its own lattice. Gaps are between the last filled and the first empty level on four k-points that include Γ, after a search for lower electronic states. Optical permittivities and Born charges are by perturbation theory, on k-points that our DFT code refines. The ions' harmonic response, the stiffness and the Berry phases are by finite differences on the k-point (¼, ¼, ¼), and in HSE06 on those four points.", "definitions": "Permittivities are relative and at fixed strain, stiffnesses are at fixed field, and piezoelectric constants are the proper ones. All are those of one domain, with no part from moving walls, hopping defects or a change of phase. Axes 1, 2 and 3 are x, y and z, which lie along or near each cell's a, b and c. In the polar phase a is the long axis, and c points along the polarisation as counted from the fluorite structure. The tetragonal phase has a cell like the fluorite's, and its fourfold axis is that of its largest shift, which is usually a. d33f is along c, with the plane across it clamped. A mean is a third of the trace. The effective polar frequency is that at which one vibration with all the Born charges' strength would give the ions' part of the permittivity. The shifts are means along axis 3, for a field or a strain along it, and linearity is tested only there. Coordinations are Hoppe's effective ones.", "known_errors": ["Mean errors of r²SCAN+rVV10 against measurements at room temperature, with marks that were set beforehand: monoclinic and polar fluorites' static permittivity, 17% on 4 values (mark 25%); bulk yttria-stabilised zirconia's static permittivity, 21% on 4 values (mark 20%) and 44% on 1 change with doping, which misses; doped tetragonal and cubic films' static permittivity, 41% on 6 values (mark 25%), which misses; yttria-stabilised zirconia's optical permittivity, 9% on 1 value (mark 10%).", "For HfO2 and its alloys alone, the sizes were off by these amounts: static permittivity −31 to +145% (8 values).", "For ZrO2 and its alloys alone, the sizes were off by these amounts: static permittivity −11 to +27% (6 values); optical permittivity +9% (1 value).", "Laboratories differ by up to about half on these permittivities. Stiffnesses, piezoelectric constants, strained films and uncompensated vacancies weren't checked against measurements.", "Against denser k-meshes, in one or two doped cells, the semilocal permittivities, stiffnesses and e33 moved by 0.2% at most, and the shears' e by under 2%, but the one k-point splits tetragonal HfO2's two equal principal values by up to 6%.", "In 16 polar cells VASP, along our DFT code's patterns of shifts, differed on average by 2.9% in the ions' part of ε33, 3.7% in e33 and 0.6% in C33.", "In 3 doped hafnias, the standard deviation between two or three quasi-random arrangements was 0 to 2% in the monoclinic phase's mean static permittivity, 1 to 5% in the polar one's, 18 to 39% in the tetragonal one's and 7 to 43% in e33.", "In 5 doped zirconias, the standard deviation between two or three quasi-random arrangements was 0 to 1% in the monoclinic phase's mean static permittivity, 1 to 10% in the polar one's, 2 to 7% in the tetragonal one's and 3 to 32% in e33."], "doubts": ["Some of these results are doubtful; see the notes after them."], "phases": {"polar orthorhombic (Pca2₁)": {"mean_static_permittivity": {"r²SCAN+rVV10": 24.2, "r²SCAN": 24.7, "PBEsol": 25.9, "LDA": 25.1, "HSE06": 24.2}, "static_permittivity_11_22_33": {"r²SCAN+rVV10": [20.4, 24.1, 28.2], "r²SCAN": [20.8, 24.8, 28.6], "PBEsol": [21.7, 26.0, 29.9], "LDA": [20.9, 25.0, 29.3], "HSE06": [20.1, 23.9, 28.4]}, "mean_optical_permittivity": {"r²SCAN+rVV10": 4.73, "r²SCAN": 4.7, "PBEsol": 5.14, "LDA": 5.14, "HSE06": 4.4}, "e33_C_per_m2": {"r²SCAN+rVV10": -0.7, "r²SCAN": -0.53, "PBEsol": -0.59, "LDA": -0.75, "HSE06": -0.42}, "e31_C_per_m2": {"r²SCAN+rVV10": 0.08, "r²SCAN": -0.2, "PBEsol": 0.24, "LDA": 0.64, "HSE06": -0.14}, "e32_C_per_m2": {"r²SCAN+rVV10": -1.13, "r²SCAN": -1.07, "PBEsol": -1.01, "LDA": -1.03, "HSE06": -0.98}, "e15_C_per_m2": {"r²SCAN+rVV10": 0.23, "r²SCAN": 0.16, "PBEsol": 0.25, "LDA": 0.32, "HSE06": 0.17}, "e24_C_per_m2": {"r²SCAN+rVV10": 0.75, "r²SCAN": 0.71, "PBEsol": 0.79, "LDA": 0.94, "HSE06": 0.66}, "d33_pm_per_V": {"r²SCAN+rVV10": -1.2, "r²SCAN": -0.5, "PBEsol": -1.2, "LDA": -1.9, "HSE06": -0.3}, "d31_pm_per_V": {"r²SCAN+rVV10": 2.7, "r²SCAN": 1.5, "PBEsol": 3.3, "LDA": 4.7, "HSE06": 1.5}, "d32_pm_per_V": {"r²SCAN+rVV10": -3.6, "r²SCAN": -3.2, "PBEsol": -3.6, "LDA": -3.9, "HSE06": -2.9}, "d15_pm_per_V": {"r²SCAN+rVV10": 4.0, "r²SCAN": 3.1, "PBEsol": 4.7, "LDA": 5.2, "HSE06": 3.3}, "d24_pm_per_V": {"r²SCAN+rVV10": 10.3, "r²SCAN": 9.8, "PBEsol": 11.6, "LDA": 14.8, "HSE06": 8.8}, "d33f_pm_per_V": {"r²SCAN+rVV10": -1.68, "r²SCAN": -1.22, "PBEsol": -1.41, "LDA": -1.76, "HSE06": -0.87}, "C11_C22_C33_GPa": {"r²SCAN+rVV10": [337, 382, 386], "r²SCAN": [322, 378, 382], "PBEsol": [320, 368, 372], "LDA": [350, 394, 396], "HSE06": [315, 387, 390]}, "C23_C13_C12_GPa": {"r²SCAN+rVV10": [133, 117, 147], "r²SCAN": [130, 107, 137], "PBEsol": [130, 113, 141], "LDA": [143, 132, 159], "HSE06": [131, 100, 132]}, "C44_C55_C66_GPa": {"r²SCAN+rVV10": [74, 63, 99], "r²SCAN": [74, 58, 97], "PBEsol": [68, 57, 93], "LDA": [68, 67, 96], "HSE06": [75, 57, 96]}, "Hill_bulk_and_shear_moduli_GPa": {"r²SCAN+rVV10": [210, 91], "r²SCAN": [202, 89], "PBEsol": [202, 85], "LDA": [222, 90], "HSE06": [200, 90]}, "gap_eV": {"r²SCAN+rVV10": 4.18, "r²SCAN": 4.22, "PBEsol": 3.75, "LDA": 3.74, "HSE06": 5.36}, "lattice_constants_A": {"r²SCAN+rVV10": [5.255, 5.079, 5.126], "r²SCAN": [5.273, 5.09, 5.14], "PBEsol": [5.245, 5.073, 5.118], "LDA": [5.195, 5.036, 5.077], "HSE06": [5.262, 5.084, 5.131]}, "what_explains_them_in_r²SCAN+rVV10": {"volume_per_cation_site_A3": 34.2, "density_g_per_cm3": 7.773, "by_element": {"Y": {"coordination": 6.8, "bond_A": 2.287, "bader_charge_e": 2.25, "mean_born_charge_e": 3.95, "shift_against_O_pm_per_MV_per_cm": 1.15, "shift_against_O_pm_per_percent_of_strain": -1.1}, "Hf": {"coordination": 6.5, "bond_A": 2.122, "bader_charge_e": 2.72, "mean_born_charge_e": 5.16, "shift_against_O_pm_per_MV_per_cm": 1.06, "shift_against_O_pm_per_percent_of_strain": -0.62}, "Zr": {"coordination": 6.6, "bond_A": 2.143, "bader_charge_e": 2.68, "mean_born_charge_e": 5.27, "shift_against_O_pm_per_MV_per_cm": 1.04, "shift_against_O_pm_per_percent_of_strain": -0.57}, "O": {"coordination": 3.4, "bond_A": 2.144, "bader_charge_e": -1.37, "mean_born_charge_e": -2.61}}, "largest_shear_stress_that_the_held_shape_leaves_GPa": 0.8, "anions'_mean_polar_shift_A": 0.235, "vacancies'_and_guest_anions'_sites": [{"what": "anion vacancy", "bonded_sites": ["Hf", "Y", "Zr"], "nearest_dopant_A": 2.0, "nearest_vacancy_A": 5.8}, {"what": "anion vacancy", "bonded_sites": ["Hf", "Hf", "Zr"], "nearest_dopant_A": 3.5, "nearest_vacancy_A": 5.8}], "effective_polar_frequency_per_cm": 286, "ions'_part_of_the_permittivity_33": {"linear": 23.5, "between fields of ±1 MV/cm": 23.6}, "with_the_ions_clamped": {"e33_C_per_m2": 0.5, "C33_GPa": 424}, "ions'_part_of_e33_C_per_m2": {"linear": -1.2, "between strains of ±0.5%": -1.21}}, "second_code": {"method": "VASP 6.6.1, in r²SCAN+rVV10 at 600 eV on a shifted 2×2×2 k-mesh, from its own forces, stresses and Berry phases at our DFT code's structure, with the ions free only along our DFT code's patterns of shifts", "ions'_part_of_the_permittivity_33": {"our DFT code": 23.53, "VASP": 23.34}, "e33_C_per_m2": {"our DFT code": -0.7, "VASP": -0.74}, "C33_GPa": {"our DFT code": 386, "VASP": 388}}}, "tetragonal (P4₂/nmc)": {"mean_static_permittivity": {"r²SCAN+rVV10": 32.8, "r²SCAN": 37.4, "PBEsol": 35.4, "LDA": 31.0, "HSE06": 33.9}, "static_permittivity's_principal_values": {"r²SCAN+rVV10": [24.5, 34.3, 39.7], "r²SCAN": [24.7, 37.0, 50.4], "PBEsol": [26.3, 36.5, 43.3], "LDA": [25.7, 33.2, 34.1], "HSE06": [24.1, 33.9, 43.7]}, "mean_optical_permittivity": {"r²SCAN+rVV10": 4.79, "r²SCAN": 4.76, "PBEsol": 5.21, "LDA": 5.23, "HSE06": 4.46}, "Hill_bulk_and_shear_moduli_GPa": {"r²SCAN+rVV10": [192, 70]}, "gap_eV": {"r²SCAN+rVV10": 4.51, "r²SCAN": 4.46, "PBEsol": 4.02, "LDA": 4.04, "HSE06": 5.66}, "lattice_constants_A": {"r²SCAN+rVV10": [5.111, 5.107, 5.149], "r²SCAN": [5.124, 5.121, 5.173], "PBEsol": [5.102, 5.099, 5.137], "LDA": [5.06, 5.056, 5.083], "HSE06": [5.113, 5.113, 5.16]}, "share_of_Hf_and_Zr_with_eight_bonds_of_those_that_vacancies_allow": {"r²SCAN+rVV10": 0.81, "r²SCAN": 0.71, "PBEsol": 0.76, "LDA": 0.9, "HSE06": 0.76}, "what_explains_them_in_r²SCAN+rVV10": {"volume_per_cation_site_A3": 33.6, "density_g_per_cm3": 7.913, "by_element": {"Y": {"coordination": 7.8, "bond_A": 2.323, "bader_charge_e": 2.26, "mean_born_charge_e": 3.97, "shift_against_O_pm_per_MV_per_cm": 0.7}, "Hf": {"coordination": 6.6, "bond_A": 2.134, "bader_charge_e": 2.73, "mean_born_charge_e": 5.23, "shift_against_O_pm_per_MV_per_cm": 0.8}, "Zr": {"coordination": 6.9, "bond_A": 2.161, "bader_charge_e": 2.69, "mean_born_charge_e": 5.35, "shift_against_O_pm_per_MV_per_cm": 0.77}, "O": {"coordination": 3.5, "bond_A": 2.165, "bader_charge_e": -1.37, "mean_born_charge_e": -2.64}}, "largest_shear_stress_that_the_held_shape_leaves_GPa": 0.6, "anions'_mean_tetragonal_shift_along_a_b_c_A": [0.07, 0.05, 0.16], "vacancies'_and_guest_anions'_sites": [{"what": "anion vacancy", "bonded_sites": ["Hf", "Hf", "Zr", "Zr"], "nearest_dopant_A": 4.0, "nearest_vacancy_A": 5.7}, {"what": "anion vacancy", "bonded_sites": ["Hf", "Hf", "Zr", "Zr"], "nearest_dopant_A": 4.2, "nearest_vacancy_A": 5.7}], "effective_polar_frequency_per_cm": 241, "ions'_part_of_the_permittivity_33": {"linear": 19.9, "between fields of ±1 MV/cm": 19.9}}}, "monoclinic (P2₁/c)": {"mean_static_permittivity": {"r²SCAN+rVV10": 18.1, "r²SCAN": 18.5, "PBEsol": 19.0, "LDA": 18.0, "HSE06": 17.8}, "static_permittivity's_principal_values": {"r²SCAN+rVV10": [15.6, 18.6, 20.1], "r²SCAN": [16.0, 19.0, 20.6], "PBEsol": [16.4, 19.4, 21.2], "LDA": [15.6, 18.4, 20.1], "HSE06": [15.6, 18.2, 19.7]}, "mean_optical_permittivity": {"r²SCAN+rVV10": 4.58, "r²SCAN": 4.55, "PBEsol": 4.96, "LDA": 4.97, "HSE06": 4.25}, "Hill_bulk_and_shear_moduli_GPa": {"r²SCAN+rVV10": [186, 89]}, "gap_eV": {"r²SCAN+rVV10": 4.06, "r²SCAN": 4.1, "PBEsol": 3.6, "LDA": 3.56, "HSE06": 5.21}, "lattice_constants_A": {"r²SCAN+rVV10": [5.31, 5.159, 5.218], "r²SCAN": [5.336, 5.179, 5.222], "PBEsol": [5.311, 5.16, 5.209], "LDA": [5.262, 5.117, 5.17], "HSE06": [5.334, 5.182, 5.209]}, "what_explains_them_in_r²SCAN+rVV10": {"angles_deg": [90.0, 90.0, 98.9], "volume_per_cation_site_A3": 35.31, "density_g_per_cm3": 7.529, "by_element": {"Y": {"coordination": 6.6, "bond_A": 2.275, "bader_charge_e": 2.24, "mean_born_charge_e": 3.93, "shift_against_O_pm_per_MV_per_cm": 0.53}, "Hf": {"coordination": 6.5, "bond_A": 2.119, "bader_charge_e": 2.71, "mean_born_charge_e": 5.11, "shift_against_O_pm_per_MV_per_cm": 0.54}, "Zr": {"coordination": 6.6, "bond_A": 2.137, "bader_charge_e": 2.68, "mean_born_charge_e": 5.18, "shift_against_O_pm_per_MV_per_cm": 0.56}, "O": {"coordination": 3.4, "bond_A": 2.14, "bader_charge_e": -1.36, "mean_born_charge_e": -2.58}}, "largest_shear_stress_that_the_held_shape_leaves_GPa": 0.5, "vacancies'_and_guest_anions'_sites": [{"what": "anion vacancy", "bonded_sites": ["Hf", "Y", "Zr"], "nearest_dopant_A": 2.1, "nearest_vacancy_A": 5.5}, {"what": "anion vacancy", "bonded_sites": ["Hf", "Hf", "Zr"], "nearest_dopant_A": 3.6, "nearest_vacancy_A": 5.5}], "effective_polar_frequency_per_cm": 338, "ions'_part_of_the_permittivity_33": {"linear": 13.9, "between fields of ±1 MV/cm": 14.0}}}}, "changes": {"from": "Hf0.5Zr0.5O2, stress-free", "the polar phase's mean static permittivity": {"r²SCAN+rVV10": 1.3, "r²SCAN": 1.1, "PBEsol": 1.7, "LDA": 2.4, "HSE06": 1.5, "methods_agree_on_the_sign": "yes"}, "the polar phase's e33, in C/m²": {"r²SCAN+rVV10": 0.82, "r²SCAN": 0.84, "PBEsol": 0.85, "LDA": 0.86, "HSE06": 0.93, "methods_agree_on_the_sign": "yes"}, "the polar phase's d33 with its plane clamped, in pm/V": {"r²SCAN+rVV10": 2.2, "r²SCAN": 2.26, "PBEsol": 2.41, "LDA": 2.4, "HSE06": 2.45, "methods_agree_on_the_sign": "yes"}, "the tetragonal phase's mean static permittivity": {"r²SCAN+rVV10": -27.4, "r²SCAN": -39.9, "PBEsol": -28.0, "LDA": -15.2, "HSE06": -29.0, "methods_agree_on_the_sign": "yes"}, "the monoclinic phase's mean static permittivity": {"r²SCAN+rVV10": -0.4, "r²SCAN": -0.3, "PBEsol": -0.4, "LDA": -0.5, "HSE06": -0.3, "methods_agree_on_the_sign": "yes"}}, "r²SCAN+rVV10_structure_of_the_polar_phase": {"cell_A": [[10.51, 0.0, 0.0], [0.0, 10.158, 0.0], [0.0, 0.0, 10.252]], "fractional_positions": {"Y": "0.9858 0.9960 0.0010; 0.7622 0.4816 0.7299; 0.4990 0.4891 0.4987; 0.5132 0.2552 0.2485", "Hf": "0.9833 0.9898 0.5070; 0.0183 0.7582 0.2500; 0.9920 0.4947 0.4943; 0.0167 0.2584 0.7515; 0.7350 0.7560 0.5023; 0.7601 0.2525 0.4844; 0.4956 0.7644 0.7429; 0.5110 0.7523 0.2426; 0.4825 0.4933 0.0067; 0.5085 0.2633 0.7670; 0.2605 0.9910 0.2474; 0.2327 0.7579 0.9992; 0.2303 0.7563 0.5026; 0.2315 0.2643 0.0059", "Zr": "0.0149 0.7561 0.7545; 0.9813 0.4934 0.9977; 0.0195 0.2603 0.2501; 0.7641 0.9898 0.7514; 0.7628 0.9912 0.2618; 0.7409 0.7689 0.0177; 0.7669 0.4919 0.2501; 0.7359 0.2600 0.9997; 0.4816 0.9927 0.9986; 0.4794 0.9804 0.4806; 0.2601 0.9967 0.7495; 0.2691 0.4928 0.7507; 0.2663 0.4913 0.2528; 0.2391 0.2602 0.5034", "O": "0.8582 0.8534 0.8779; 0.8810 0.8498 0.6277; 0.8651 0.8580 0.3826; 0.8770 0.8546 0.1386; 0.9178 0.5988 0.8242; 0.8262 0.5869 0.5475; 0.9369 0.5918 0.3137; 0.8142 0.5942 0.0681; 0.8700 0.3477 0.8723; 0.8970 0.3535 0.6151; 0.8776 0.3604 0.3689; 0.8849 0.3615 0.1226; 0.9273 0.0932 0.8138; 0.8172 0.0871 0.5805; 0.9186 0.1051 0.3441; 0.8124 0.1047 0.0991; 0.6130 0.8590 0.8724; 0.6241 0.9029 0.6193; 0.6116 0.8715 0.3731; 0.6316 0.9012 0.1276; 0.6072 0.6425 0.6299; 0.6762 0.6495 0.3337; 0.5732 0.6594 0.0724; 0.6107 0.3985 0.8732; 0.6343 0.3256 0.6191; 0.6404 0.3835 0.3723; 0.6354 0.3977 0.1188; 0.6737 0.1484 0.8252; 0.6558 0.1230 0.3741; 0.5669 0.1585 0.0581; 0.3580 0.8603 0.8711; 0.3778 0.8595 0.6182; 0.3618 0.8491 0.3732; 0.3837 0.8558 0.1218; 0.4391 0.5986 0.8341; 0.3304 0.6071 0.5870; 0.4318 0.5905 0.3140; 0.3189 0.5968 0.0742; 0.3662 0.3599 0.8803; 0.3864 0.3550 0.6357; 0.3641 0.3574 0.3799; 0.3756 0.3615 0.1230; 0.4317 0.0883 0.8203; 0.3445 0.1028 0.5745; 0.4237 0.0753 0.3170; 0.3169 0.0923 0.0718; 0.1177 0.8889 0.8697; 0.1332 0.8942 0.6223; 0.1113 0.8962 0.3753; 0.1378 0.8860 0.1276; 0.1795 0.6532 0.8270; 0.0717 0.6565 0.5771; 0.1803 0.6575 0.3298; 0.0647 0.6621 0.0708; 0.1159 0.3933 0.8754; 0.1397 0.3958 0.6247; 0.1204 0.3924 0.3750; 0.1319 0.4019 0.1257; 0.1812 0.1592 0.8295; 0.0779 0.1512 0.5804; 0.1801 0.1550 0.3271; 0.0747 0.1678 0.0825"}}, "notes_on_the_results": {"doubts": ["The methods disagree widely on the polar phase's e33, in C/m²: from -0.75 to -0.42.", "In r²SCAN, PBEsol and HSE06 the tetragonal cell has distorted with the cell's own period, and only 71 to 76% of the Hf and Zr that could have eight bonds keep them. That can halve its permittivity."]}, "run_times": ["one phase's search with PET-MAD, and its r²SCAN+rVV10 relaxations in our DFT code, 3 runs (94 atoms): 1,165 to 1,609 s each on 4 vCPUs (AMD EPYC).", "one phase's search with PET-MAD, and its r²SCAN+rVV10 relaxations in our DFT code, 3 runs (94 atoms): 1,844 to 3,219 s each on 8 vCPUs (AMD EPYC).", "r²SCAN+rVV10 relaxations and responses to fields and strains, for 3 phases, in our DFT code (94 atoms): 3,371 s on 16 vCPUs (AMD EPYC).", "the phases relaxed again in r²SCAN, in our DFT code, with steps from PET-MAD (94 atoms): 125 s on 8 vCPUs (AMD EPYC).", "r²SCAN relaxations and responses to fields and strains, for 3 phases, in our DFT code (94 atoms): 2,001 s on 16 vCPUs (AMD EPYC).", "the phases relaxed again in PBEsol, in our DFT code, with steps from PET-MAD (94 atoms): 120 s on 8 vCPUs (AMD EPYC).", "PBEsol relaxations and responses to fields and strains, for 3 phases, in our DFT code (94 atoms): 1,160 s on 16 vCPUs (AMD EPYC).", "the phases relaxed again in LDA, in our DFT code, with steps from PET-MAD (94 atoms): 143 s on 8 vCPUs (AMD EPYC).", "LDA relaxations and responses to fields and strains, for 3 phases, in our DFT code (94 atoms): 1,126 s on 16 vCPUs (AMD EPYC).", "HSE06 relaxations and responses to fields and strains, for 3 phases, in our DFT code (94 atoms): 446 s on one H200."]}